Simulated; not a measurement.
{"formula": "SmMnSbO", "space_group": "P4/nmm", "property": "lattice thermal conductivity", "of": {"temperature_K": 600}, "method": {"name": "the phonons' Boltzmann equation with three-phonon, four-phonon and isotope scattering but none by spins, and wave-like tunnelling between branches, on forces from r²SCAN", "program": "Our DFT code, phono3py 4.13 and FourPhonon 1.3, with our own scripts for the force constants", "known_error": "In our test of r²SCAN near 300 K on 44 crystals that are bonded in three dimensions, it lay typically 13% above single crystals' measured values and 50% above polycrystals', and one in ten was off by a factor of 2. None of those was a metal or a magnet, or held hydrogen."}, "notes": ["The crystal is taken as perfectly ordered, and any mixing of its elements on one kind of site, as in a solid solution, would usually lower the conductivity, and greatly if their masses differ widely.", "The conductivity is a mean over directions, for the perfect lattice as it is at 0 K, whether or not that survives to this temperature.", "The force constants were fitted to the forces in 90 randomly displaced supercells, with Born charges found by perturbation theory in our DFT code with PBEsol+U, on the crystal as relaxed in that, with a U of 3.9 eV on Mn.", "The forces are those of the antiferromagnetic state that was calculated, at 0 K. Heat that the spins carry is left out, and so is their scattering of phonons. That scattering would lower the lattice's part, above all where the spins are disordered. In our test at 300 K, MnF₂, MnO and MnTe, and NiO and Fe₂O₃ with a U, came out at 0.7 to 1.4 times their measured conductivities, but Cr₂O₃ at 3.4 times.", "The strongest bonds set the cubic forces' share, which says little of a loosely held atom.", "The carriers' medians are weighted by the heat that each mode carries, and that of the free path needn't be the product of the other two. These medians follow whichever modes still carry the heat, so more scattering can raise them.", "The carriers' speed along a direction is only its part that way, and the figures that name no direction are of the mean.", "Branches are counted from the lowest at each wavevector.", "The phonons' mesh has 1,575 wavevectors, and a listed mode's share of the heat is that of all its equivalent wavevectors together. The modes nearest Γ also stand for the longer waves that the mesh misses, so their shares, and those of the lowest frequencies, depend on the mesh.", "Tunnelling between branches is in the conductivity, and is left out of the shares of the heat and of the medians.", "The 4f levels of Sm, which scatter phonons and hold heat in a real crystal, are left out.", "The heat capacity and the diffusivity too are the vibrations' alone.", "Wavevectors q are in the reciprocal axes of the conventional cell.", "Our tests of these vibrations against measurement had no crystal with a partly filled 4f shell in the core.", "The values leave out spin–orbit coupling.", "The remaining notes are on the crystal's structure and ground state.", "Sm is calculated as trivalent, with its 4f electrons held in the core, so their moment and levels are left out. Its PAW file is pslibrary's, regenerated with an added f projector that was set by agreement with VASP.", "Sm's empty 4f level may really lie below the conduction band, and narrow the gap.", "The ground state's values with spin–orbit coupling are our DFT code's without it, plus the changes that VASP finds in r²SCAN, since our DFT code can't add it with our PAW files that hold 4f electrons in the core.", "r²SCAN can choose the wrong magnetic order, or give one to a crystal that really has none."], "caution": "Some of these results are doubtful; see the notes after them.", "structure": {"origin_choice": 2, "cell": {"a": 4.135, "c": 9.51}, "sites": [["Sm", "2c", 0.25, 0.25, 0.3866], ["Mn", "2a", 0.75, 0.25, 0], ["Sb", "2c", 0.25, 0.25, 0.8154], ["O", "2b", 0.75, 0.25, 0.5]], "relaxed_in": "r²SCAN", "starting_structure": "a calculated one from the Materials Project"}, "values": {"conductivity_W_per_m_K": 2.8, "conductivity_by_axis_W_per_m_K": {"a": 3.5, "b": 3.5, "c": 1.4}, "isotopically_pure_conductivity_W_per_m_K": 2.8, "conductivity_in_100_nm_grains_W_per_m_K": 2.2, "conductivity_by_axis_within_one_100_nm_grain_W_per_m_K": {"a": 2.8, "b": 2.8, "c": 0.88}, "frequency_below_which_heat_is_carried_in_100_nm_grains_cm-1": {"50%": 71, "90%": 356}, "percent_of_heat_by_the_lowest_three_branches_in_100_nm_grains": 47, "lattice_thermal_diffusivity_mm2_per_s": 1.4, "isochoric_heat_capacity_MJ_per_m3_K": 1.99, "heat_carriers": {"median_free_path_nm": 10, "median_speed_km_per_s": 2.0, "median_lifetime_ps": 5.5, "percent_of_heat_capacity_that_carries_half_the_heat": 2.8}, "heat_carriers_along_the_best_direction": {"median_speed_km_per_s": 1.4, "median_lifetime_ps": 4.5, "percent_of_heat_capacity_that_carries_half_the_heat": 2.8}, "heat_carriers_along_the_worst_direction": {"median_speed_km_per_s": 1.5, "median_lifetime_ps": 21, "percent_of_heat_capacity_that_carries_half_the_heat": 0.2}, "frequency_below_which_heat_is_carried_cm-1": {"50%": 53, "90%": 329}, "percent_of_heat_by_frequency_cm-1": {"0 to 50": 47, "50 to 100": 31, "100 to 150": 5, "150 to 200": 5, "200 to 250": 1, "250 to 300": 0, "300 to 350": 2, "350 to 400": 5, "over 400": 4}, "percent_of_heat_by_branch": {"1": 18, "2": 16, "3": 24, "4": 6, "5": 6, "6": 5, "7 to 24": 25}, "modes_that_carry_the_most_heat": [{"branch": 3, "at": "q = (1/15, 0, 0)", "equivalent_wavevectors": 4, "frequency_cm-1": 24, "speed_km_per_s": 4.3, "lifetime_ps": 60, "percent_of_heat": 5.2}, {"branch": 1, "at": "q = (1/15, 0, 1/7)", "equivalent_wavevectors": 8, "frequency_cm-1": 16, "speed_km_per_s": 2.1, "lifetime_ps": 110, "percent_of_heat": 3.8}, {"branch": 3, "at": "q = (0, 0, 1/7)", "equivalent_wavevectors": 2, "frequency_cm-1": 18, "speed_km_per_s": 3.5, "lifetime_ps": 89, "percent_of_heat": 2.3}, {"branch": 2, "at": "q = (1/15, 1/15, 0)", "equivalent_wavevectors": 4, "frequency_cm-1": 20, "speed_km_per_s": 2.5, "lifetime_ps": 92, "percent_of_heat": 2.2}, {"branch": 3, "at": "q = (1/15, 0, 1/7)", "equivalent_wavevectors": 8, "frequency_cm-1": 29, "speed_km_per_s": 3.9, "lifetime_ps": 16, "percent_of_heat": 1.9}, {"branch": 2, "at": "q = (1/15, 0, 0)", "equivalent_wavevectors": 4, "frequency_cm-1": 14, "speed_km_per_s": 2.5, "lifetime_ps": 58, "percent_of_heat": 1.7}, {"branch": 2, "at": "q = (1/15, 0, 1/7)", "equivalent_wavevectors": 8, "frequency_cm-1": 18, "speed_km_per_s": 2.4, "lifetime_ps": 29, "percent_of_heat": 1.3}, {"branch": 3, "at": "q = (1/15, 1/15, 0)", "equivalent_wavevectors": 4, "frequency_cm-1": 33, "speed_km_per_s": 4.0, "lifetime_ps": 19, "percent_of_heat": 1.2}], "heat_capacity_weighted_anharmonic_linewidth_percent_of_frequency": 2.9, "cubic_forces_at_classical_thermal_displacements_percent_of_harmonic": 26, "four_phonon_percent_of_heat_carrying_phonons_scattering": 14, "tunnelling_percent_of_conductivity": 4}, "ground_state": {"method": "r²SCAN", "program": "our DFT code", "energy_above_hull_meV_per_atom": 0, "magnetic_order_without_4f_moments": "antiferromagnetic"}, "notes_on_the_results": {"notes": ["The conductivity would be 19% higher without four-phonon scattering, and 4% lower in the relaxation-time approximation.", "Our own correction for the longest sound waves, which phono3py's mesh samples poorly, gives 9% of the conductivity.", "The grains' walls are taken to scatter every phonon. The conductivity in grains includes 0.13 W/(m K) of tunnelling, which was calculated again with the walls' scattering added to the modes' widths. The values by axis within one grain include tunnelling.", "Tunnelling isn't calculated again for the mean values without four-phonon scattering and with one isotope of each element, but is held at 0.12 W/(m K).", "By the fitted force constants, the lowest optical mode at Γ is 55 cm⁻¹, moving the atoms mostly perpendicular to c, with 48% of its kinetic energy on Sm, 29% on Sb and 19% on Mn; and the lowest mode of the waves that double the cell, at Z, is 33 cm⁻¹, moving the atoms mostly perpendicular to c, with 87% of its kinetic energy on Sm. Under 40 cm⁻¹ the fit can be off by tens of cm⁻¹, and can hide a weak instability. A mode can be low because its atoms are heavy, so these shares needn't show which atom is held most loosely.", "A separate calculation of its harmonic spectrum, by frozen waves, found no imaginary mode at its own wavevectors.", "The remaining notes are on the crystal's structure and ground state.", "Without a U, the gap in r²SCAN of a compound with moments on an open d shell can be several times too narrow."]}, "run_times": {"this_property": ["Drawing of randomly displaced supercells: 1 s on 4 vCPUs (AMD EPYC).", "Our DFT code, r²SCAN single point, 94 runs (spin-polarised): from 10 s (32 atoms, 2×2×2 k-mesh) to 54 s (40 atoms, 3×3×3 k-mesh) on 16 vCPUs (AMD EPYC), summing to 28 min.", "Our DFT code, PBEsol+U single point, 2 runs (8 atoms, spin-polarised): 15 s (64 k-points) and 41 s (256 k-points) on 4 vCPUs.", "Our DFT code, PBEsol+U relaxation (8 atoms, 100 k-points, spin-polarised, 7 steps): 98 s on 4 vCPUs (Intel Xeon).", "Our DFT code, PBEsol+U single point with band energies, 2 runs (8 atoms, 256 k-points, spin-polarised): 36 s (bands at 20 k-points) and 65 s (bands at 92 k-points) on 4 vCPUs (Intel Xeon).", "Our DFT code, PBEsol+U DFPT permittivity and Born charges with their ground state (8 atoms, 128 k-points, 128-point k-mesh for the field's response in a reduced basis, 1,344-point k-mesh for the sum of the electric susceptibility, spin-polarised): 1.9 min on 16 vCPUs (AMD EPYC).", "phono3py and FourPhonon, phonon Boltzmann transport with three-phonon scattering and randomly sampled four-phonon processes, after a fit of force constants to given forces (8 atoms, 1,575 three-phonon q-points): 3.4 min on 16 vCPUs (AMD EPYC).", "Together these used 9.3 vCPU-hours."]}}